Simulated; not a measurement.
{"formula": "C14H12BF2NO2", "space_group": "Cc", "property": "orbital make-up of the electronic states", "method": {"name": "r²SCAN+rVV10, with Löwdin's projections of the states", "program": "our DFT code", "known_error": "In our tests on 61 crystals, our DFT code and VASP agreed within 0.05 eV on a centre and 1 point on a share nine times in ten, but another choice of orbitals often changes a share by 10 to 60% of itself, and typically moves a centre by 0.1 eV, or by 0.3 for an early metal's d and 0.7 for a metal's p."}, "notes": ["Our DFT code projects the states on free atoms' orbitals, made orthogonal by Löwdin's method, and our own script averages over energy, so counts and shares are approximate.", "A shell's centre is the mean energy of the middle 80% of its filled states, over all its element's atoms, and its marks are the means around their 10% and 90% points. Its count includes its share of the bonds, so a formally empty shell has one too.", "Energies are from the valence-band top, and states are counted down to −12 eV. A shell may have gaps between its marks, so its centre is a mean and needn't be a level. Weight in a distant band can pull a mark far out, and the centre too.", "The shares of the highest filled and the lowest empty state are means over any states that are degenerate with them. Those within 0.3 eV can differ, since a flatter band nearby can outweigh that state.", "The rest of the states lies in shells that aren't named, such as most elements' outer s, or in no orbital, as between the atoms.", "The remaining notes are on the crystal's structure and ground state.", "In a crystal of molecules, the gap in r²SCAN+rVV10 was typically 35 to 45% narrower than by G₀W₀ in our tests."], "caution": "Some of these results are doubtful; see the notes after them.", "structure": {"cell": {"a": 18.853, "b": 6.193, "c": 12.678, "beta": 125.51}, "sites": [["C", "4a", 0, 0.033, 0], ["C", "4a", 0.0369, 0.1873, 0.3783], ["C", "4a", 0.0472, -0.0061, 0.4453], ["C", "4a", 0.0799, 0.2123, 0.3192], ["C", "4a", 0.1027, 0.169, 0.955], ["C", "4a", 0.135, 0.0501, 0.3313], ["C", "4a", 0.1471, 0.1403, 0.8997], ["C", "4a", 0.225, 0.3273, 0.6991], ["C", "4a", 0.318, 0.3691, 0.5908], ["C", "4a", 0.3154, 0.4663, 0.1639], ["C", "4a", 0.3583, 0.271, 0.1817], ["C", "4a", 0.3637, 0.401, 0.5371], ["C", "4a", 0.4038, 0.2403, 0.1287], ["C", "4a", 0.4075, 0.4055, 0.0568], ["H", "4a", -0.0001, 0.1895, 0.0385], ["H", "4a", 0.0712, 0.3606, 0.2676], ["H", "4a", 0.1101, 0.3158, 1.0071], ["H", "4a", 0.1705, 0.0736, 0.2887], ["H", "4a", 0.1776, 0.298, 0.5956], ["H", "4a", 0.1917, 0.2633, 0.9106], ["H", "4a", 0.1906, 0.355, 0.7429], ["H", "4a", 0.2689, 0.1894, 0.7444], ["H", "4a", 0.2846, 0.2173, 0.5743], ["H", "4a", 0.356, 0.1458, 0.2392], ["H", "4a", 0.3636, 0.2756, 0.4775], ["H", "4a", 0.4381, 0.0898, 0.1457], ["B", "4a", 0.4659, 0.1413, 0.9651], ["O", "4a", 0.2726, 0.4793, 0.22], ["O", "4a", 0.4859, 0.1557, 0.8707], ["N", "4a", 0.457, 0.3739, 0.0062], ["F", "4a", 0.0335, 0.4648, 0.5773], ["F", "4a", 0.3888, 0.0284, 0.9114]], "relaxed_in": "r²SCAN+rVV10", "starting_structure": "a measured one from the Crystallography Open Database"}, "values": {"filled_shells": {"C 2p": {"electrons_per_atom": 2.7, "centre_eV": -5.09, "lower_mark_eV": -9.5, "upper_mark_eV": -1.2}, "H 1s": {"electrons_per_atom": 0.7, "centre_eV": -5.86, "lower_mark_eV": -9.7, "upper_mark_eV": -3.1}, "B 2p": {"electrons_per_atom": 1.0, "centre_eV": -7.4, "lower_mark_eV": -9.6, "upper_mark_eV": -4.6}, "O 2p": {"electrons_per_atom": 4.4, "centre_eV": -4.77, "lower_mark_eV": -9.0, "upper_mark_eV": -1.4}, "N 2p": {"electrons_per_atom": 3.3, "centre_eV": -6.11, "lower_mark_eV": -10.2, "upper_mark_eV": -2.1}, "F 2p": {"electrons_per_atom": 5.5, "centre_eV": -5.22, "lower_mark_eV": -7.9, "upper_mark_eV": -3.6}}, "shares_within_0.3_eV_of_the_valence_band_top_percent": {"C 2p": 71, "O 2p": 22, "N 2p": 3, "H 1s": 2, "F 2p": 1, "the rest": 1}, "shares_within_0.3_eV_of_the_conduction_band_bottom_percent": {"C 2p": 75, "N 2p": 17, "O 2p": 5, "F 2p": 1, "the rest": 3}, "shares_of_the_highest_filled_state_percent": {"C 2p": 70, "O 2p": 22, "N 2p": 4, "H 1s": 2, "F 2p": 1, "the rest": 1}, "shares_of_the_lowest_empty_state_percent": {"C 2p": 72, "N 2p": 18, "O 2p": 6, "F 2p": 1, "the rest": 3}}, "ground_state": {"method": "r²SCAN+rVV10", "program": "our DFT code", "energy_above_hull_meV_per_atom": 203, "magnetic_order": "none"}, "notes_on_the_results": {"notes": ["What a shell has below the lowest energy that is counted, as in the 2s bands of N, O and F, is left out, so its count can be short. That limit may run through a band here, so the marks and centres of N 2p may depend on it.", "The remaining notes are on the crystal's structure and ground state.", "Its volume ends 7% smaller than in the measured structure from which it began. The calculation leaves out thermal and zero-point expansion."]}, "run_times": {"this_property": ["Our DFT code, r²SCAN+rVV10 single point with density of states (64 atoms, 5×5×5 k-mesh, 10×10×10 k-mesh for the density of states): 12 min on 16 vCPUs (AMD EPYC)."]}}